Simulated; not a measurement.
{"formula": "Y3SiTe2", "space_group": "Immm", "property": "phonon-limited electrical resistivity", "method": {"name": "Harmonic phonons and their coupling to the electrons by linear response in r²SCAN, without spin–orbit coupling, and then the Boltzmann equation, whose result our own script scales to the converged plasma energy", "program": "dft", "known_error": "In our tests it gave 0.35 to 1.6 times the measured resistivities of 37 compounds, and typically 0.85 times."}, "notes": ["The mesh of phonons stands for a supercell 13 Å wide. The electrons' smearing of 0.4 eV, with which the phonons were calculated, can hide a weak charge-density wave. For the sums over the Fermi surface, the phonons and their coupling were interpolated onto a much denser mesh.", "The resistivity that is given without an axis is the inverse of the conductivity's mean over directions, the mean free path is a mean too, and the plasma energy a root mean square.", "In our tests on 20 superconductors, λ in r²SCAN was typically 1.5 times the value inferred from experiment."], "caution": "Some of these results are doubtful; see the notes after them.", "structure": {"cell": {"a": 4.247, "b": 6.022, "c": 13.027}, "sites": [["Y", "2a", 0, 0, 0], ["Y", "4i", 0, 0, 0.3546], ["Si", "2d", 0.5, 0, 0.5], ["Te", "4j", 0.5, 0, 0.1735]], "relaxed_in": "r²SCAN+rVV10", "starting_structure": "a calculated one, made by putting other elements into a structure from the Materials Project or the Crystallography Open Database and relaxing it with the learned potential PET-OMat"}, "values": {"resistivity_300K_microohm_cm": 25, "resistivity_by_axis_300K_microohm_cm": {"a": 24, "b": 22, "c": 30}, "resistivity_rise_300K_percent_per_K": 0.36, "resistivity_77K_microohm_cm": 4.2, "resistivity_of_8nm_wire_along_best_of_three_axes_300K_microohm_cm": 37, "current_weighted_mean_free_path_300K_nm": 10, "drude_lifetime_300K_fs": 15, "electronic_thermal_conductivity_by_wiedemann_franz_300K_W_per_m_K": 29, "plasma_energy_eV": 3.6, "plasma_energy_by_axis_eV": {"a": 3.7, "b": 4.0, "c": 3.2}, "root_mean_square_fermi_speed_1e6_m_per_s": 0.64, "states_of_both_spins_at_fermi_level_per_eV_per_atom": 0.34, "electron_phonon_coupling_lambda": 0.24, "transport_electron_phonon_coupling": 0.29, "phonon_energy_below_which_half_of_the_transport_coupling_lies_meV": 14, "phonon_energy_below_which_half_of_the_resistivity_at_77K_lies_meV": 12}, "ground_state": {"method": "r²SCAN+rVV10", "program": "dft", "energy_above_hull_meV_per_atom": 20, "magnetic_order": "none"}, "notes_on_the_results": {"notes": ["The values aren't for the structure given, but for the one to which it relaxes again in r²SCAN without dispersion forces, where its volume is 1.2% larger.", "In μΩ cm, the resistivity is 1207 times the transport coupling, λ_tr, over the square of the plasma energy in eV, times 0.96 for how fully 300 K excites the phonons, and times 0.98 for the rest: the current favours the states that scatter least, and the bands change within kT of the Fermi level. The rise with temperature and the value at 77 K are by Ziman's formula, which at 77 K lay 10 to 80% above the full Boltzmann equation in our tests.", "The wire is a square one along b, the best of three directions at right angles, whose walls scatter every electron diffusely. Wires in other directions may differ: in our two tests on cubic metals, they gave up to 7% more in NiAl, and about twice as much in ReO₃.", "The mean free path isn't scaled to the converged plasma energy, and its convergence with the mesh for the Fermi surface wasn't checked. With an eighth of the points on the mesh for the Fermi surface, the resistivity comes out 2% lower, and the wire's differs by 1%. The full mesh's density of states is within 3% of the converged one. The phonons' own mesh wasn't refined. The phonons were calculated directly at none of the wavevectors that would double the primitive cell, so an instability there could be missed.", "The remaining notes are on the crystal's structure and ground state.", "The crystal lies 20 meV per atom above another structure of this formula, one built by analogy with a form of Nd₃SiTe₂, in space group Fddd."]}, "run_times": {"this_property": ["r²SCAN single point, 2 runs (6 atoms): 7 s (72 k-points) and 8 s (540 k-points) on 4 vCPUs.", "r²SCAN relaxation (6 atoms, 240 k-points, 5 steps): 10 s on 4 vCPUs (Intel Xeon 6975P-C).", "r²SCAN DFPT electron–phonon coupling with its ground state, Boltzmann resistivity and Eliashberg equations (6 atoms, 243 k-points, 9-point q-mesh, 4,608-point fine k- and q-mesh): 22 min on 60 vCPUs (Intel Xeon).", "Together these used 22 vCPU-hours."]}}